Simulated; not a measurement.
{"formula": "KHF2", "space_group": "I4/mcm", "property": "relaxed structure and ground state", "method": {"name": "revPBE", "program": "dft", "in_general": "The crystal is relaxed with density functional theory in a plane-wave PAW code, using revPBE, a GGA functional, with spin. DFT starts from a learned potential's guess (PET-MAD or PET-OMat) where that lies near the starting structure, and from the starting structure too where the guess goes far. A few collinear magnetic orders are tried wherever a moment survives, and the relaxation keeps the starting symmetry unless such an order lowers it. All this is at 0 K, for perfectly ordered crystals, without zero-point energy, spin–orbit coupling, a Hubbard U or long-range dispersion forces."}, "values": {"volume_Å3_per_atom": 15.65, "density_g_per_cm3": 2.07, "formation_energy_eV_per_atom": -2.181, "band_gap_eV": 6.84, "least_direct_gap_eV": 6.88, "magnetic_order": "none"}, "structure": {"cell": {"a": 5.913, "c": 7.16}, "sites": [["K", "4a", 0, 0, 0.25], ["H", "4d", 0, 0.5, 0], ["F", "8h", 0.1379, 0.6379, 0]], "relaxed_in": "revPBE", "starting_structure": "a measured one from the Crystallography Open Database", "before_relaxation": {"space_group": "I4/mcm", "cell": {"a": 5.67, "c": 6.81}, "sites": [["K", "4a", 0, 0, 0.25], ["H", "4d", 0, 0.5, 0], ["F", "8h", 0.1408, 0.6408, 0]]}}, "measured": ["Measured at an unlisted temperature: a = 5.670 Å and c = 6.810 Å (Peterson and Levy, The Journal of Chemical Physics, 1952; COD 1009029). The relaxed volume is 14.3% larger. In the measured cell, the relaxed fractional coordinates put every atom within 0.03 Å of its measured place."], "notes_on_the_results": {"notes": ["Relaxed KHF₂: space group I4/mcm, 8 atoms in the primitive cell, 15.65 Å³ per atom, 2.07 g/cm³", "Neighbours: K has 8 F at 2.91 Å [KF₈ square antiprism]. H has 2 F at 1.15 Å (180° apart). F has 1 H at 1.15 Å and 4 K at 2.91 Å. The shortest K–K distance is 3.58 Å.", "Formation energy: −2.181 eV per atom, from bcc K (space group Im-3m), H₂ molecules and F₂ molecules.", "Magnetism: no moments survive from a start with parallel spins.", "Band gap (revPBE): 6.84 eV, indirect, from the zone-boundary point k = (0, 0, 1) to Γ. The least direct gap is 6.88 eV, at Γ. Here k is in the reciprocal axes of the conventional cell."]}, "run_times": {"this_calculation": ["revPBE single point, 2 runs (8 atoms): 2 s (7×7×7 k-mesh) and 3 s (5×5×5 k-mesh, spin-polarised) on 4 vCPUs (AMD EPYC).", "revPBE relaxation, 2 runs (8 atoms): 3 s (4×4×4 k-mesh, 2 steps) and 5 s (5×5×5 k-mesh, 7 steps) on 4 vCPUs (AMD EPYC).", "revPBE single point with band energies, 2 runs (8 atoms, 4×4×4 k-mesh): 1 s (bands at 16 k-points) and 2 s (bands at 62 k-points) on 4 vCPUs (AMD EPYC).", "Together these used 64 vCPU-seconds."]}}